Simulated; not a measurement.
{"formula": "Ti6Sn2O", "space_group": "I4/mmm", "property": "magnetic moments under pressure", "method": {"name": "r²SCAN, from cells of slightly less and more volume with the shape and atoms relaxed, at 0 K", "program": "dft", "known_error": "In our tests of r²SCAN on three strongly magnetic metals, the net moment's fall with pressure was within 12% of the measured one in two of them, but three times too small in YFe₂, and in 29 crystals whose d ln m/d ln V was 1 or more, another meta-GGA found no magnetic order in half, and typically differed by a factor of two in the rest."}, "notes": ["The values leave out spin–orbit coupling.", "The remaining notes are on the crystal's structure and ground state.", "r²SCAN can give a metal moments that are too large, or that the real one lacks, and can choose the wrong order."], "caution": "Some of these results are doubtful; see the notes after them.", "structure": {"cell": {"a": 5.788, "c": 8.705}, "sites": [["Ti", "4e", 0, 0, 0.2465], ["Ti", "8h", 0.2619, 0.2619, 0], ["Sn", "4d", 0, 0.5, 0.25], ["O", "2a", 0, 0, 0]], "relaxed_in": "r²SCAN", "starting_structure": "a calculated one from the Alexandria database"}, "values": {"log_moment_slope_with_log_volume": 2.72, "hydrostatic_bulk_modulus_GPa": 127}, "ground_state": {"method": "r²SCAN", "program": "dft", "energy_above_hull_meV_per_atom": 63, "magnetic_order": "antiferromagnetic"}, "notes_on_the_results": {"notes": ["With 2% less and more volume (steps of 0.02 in ln V), and the shape and atoms relaxed, in the same magnetic order, the pressure changes by +2.64 and −2.43 GPa, which is a bulk modulus of 127 GPa. Each 1% of volume changes a by 0.34% and c by 0.32%.", "The integral of the spin density's size, which is 0.55 μB per atom, changes by −5.52% when squeezed and by +5.36% when stretched, so d ln m/d ln V is 2.72.", "In this method a strain lowers the structure's energy, so it is mechanically unstable, and these results are for it with its symmetry kept.", "The remaining notes are on the crystal's structure and ground state.", "The crystal's relaxation began in space group Fm-3m with 9 atoms in the primitive cell, and didn't keep that symmetry.", "The crystal lies 63 meV per atom above another structure of this formula, one built by analogy with a form of Ti₆Pb₂O, in space group P-3m1."]}, "run_times": {"this_property": ["r²SCAN relaxation in a fixed cell, 7 runs (18 atoms, 294 k-points, spin-polarised, 3 steps): 36 to 44 s each on 16 vCPUs (AMD EPYC), summing to 4.5 min."]}}